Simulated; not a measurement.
{"formula": "Nb2C", "space_group": "Pnma", "property": "a structure, formation energy and energy above competing phases from up to four learned potentials", "method": {"name": "a look by learned potentials, starting from the crystal as relaxed in r²SCAN", "program": "UPET 0.3.1; MACE 0.3.16; ASE 3.30", "run_in": "the learned potential PET-MAD", "as_run": ["Learned potentials relaxed the crystal again, with its symmetry kept, so the structure and all values here come from their relaxations and not from DFT's. They give no moments and no gap. This is PET-MAD's structure."], "in_general": "Up to four learned potentials, and not DFT, relax the crystal, its elements and its likeliest competing phases: PET-MAD 1.6 and PET-OMATPES, which learned r²SCAN, and PET-OMat and MACE-MPA-0, which learned PBE. The first that suits it gives the values. None has dispersion or tells magnetic orders apart. For nine in ten dense, nonmagnetic crystals, volume was within 1% of r²SCAN's, and energy above competing phases within 25 meV per atom. ASE relaxes each structure, and our own scripts compare their energies. A gas is taken as a solid, with a fixed correction to r²SCAN's gas in the potentials that learned that functional.", "caveats": ["This is the form with its C ordered in Pnma. Other orderings have been reported."]}, "notes": ["potential | learned from | space group | volume (Å³ per atom) | formation energy (eV per atom) | height above the lowest mixture (meV per atom) | height above the formula's lowest other listed structure (meV per atom)", "Fixed settings of the potentials' relaxations of a crystal and its competing phases, unless a run says otherwise: BFGS moves the atoms and the cell together, in steps of up to 0.15 Å, until the forces are under 0.003 eV/Å or ten energies in a row lie within 0.04 meV per atom. It stops after 300 steps, or fewer in a cell of over 20 atoms, and has then settled only if its energy moved by under 2 meV per atom in the last fifth of those steps."], "values": {"volume_in_a_learned_potential_at_its_own_relaxed_structure_in_Å³_per_atom": 14.12, "formation_energy_in_a_learned_potential_at_its_own_relaxed_structures_in_eV_per_atom": -0.586, "energy_above_competing_phases_in_a_learned_potential_at_its_own_relaxed_structures_in_meV_per_atom": -43}, "structure": {"cell": {"a": 10.973, "b": 3.093, "c": 4.976}, "sites": [["Nb", "4c", 0.0461, 0.25, 0.246], ["Nb", "4c", 0.2033, 0.25, 0.7348], ["C", "4c", 0.3757, 0.25, 0.4902]], "relaxed_in": "r²SCAN", "starting_structure": "a calculated one from the Materials Project"}, "notes_on_the_results": {"notes": ["Learned potentials relaxed the crystal again, with its symmetry kept, so the structure and all values here come from their relaxations and not from DFT's. They give no moments and no gap. This is PET-MAD's structure.", "Relaxed Nb₂C: space group Pnma, 12 atoms in the primitive cell, 14.12 Å³ per atom, 7.76 g/cm³", "{\"group\": \"Pnma\", \"cell\": {\"a\": 10.946, \"b\": 3.106, \"c\": 4.981}, \"sites\": [[\"Nb\", \"4c\", 0.0462, 0.25, 0.2466], [\"Nb\", \"4c\", 0.2039, 0.25, 0.7389], [\"C\", \"4c\", 0.3758, 0.25, 0.4928]]}", "Neighbours: Nb1 has 3 C (2 at 2.18 and 1 at 2.21 Å) and 12 Nb at 3.00 to 3.15 Å. Nb2 has 3 C (2 at 2.18 and 1 at 2.25 Å) and 12 Nb at 3.00 to 3.15 Å. C has 6 Nb (4 at 2.18, 1 at 2.21 and 1 at 2.25 Å) [CNb₆ octahedron].", "PET-MAD | r²SCAN | Pnma | 14.12 | −0.586 | −43 | −4", "PET-OMATPES | r²SCAN | Pnma | 14.25 | −0.526 | −54 | 13", "PET-OMat | PBE | Pnma | 14.27 | −0.469 | −39 | 1", "MACE-MPA-0 | PBE | Pnma | 14.00 | −0.477 | −48 | −1", "Each potential's energies are on its own scale. It relaxed the elements too, and the listed phases that were likeliest to compete: 4 compounds of other formulas and 2 other structures of this formula. In PET-MAD the energy above these competing phases is −43 meV per atom, which is the height above the mixture. The crystal lies within 5 meV per atom of the lowest other listed structure in that potential, which counts as a tie.", "In each potential, the lowest mixture is 83% Nb₃C₂ (from Alexandria, space group Fddd) and 17% elemental Nb (space group Im-3m), by atoms. In each potential, the formula's lowest other listed structure is Nb₂C (from the Materials Project, space group P-3m1).", "Relaxing the crystal took 11 steps in PET-MAD, 11 steps in PET-OMATPES (from PET-MAD's result), 11 steps in PET-OMat and 14 steps in MACE-MPA-0."]}, "run_times": {"this_calculation": ["The learned potentials MACE-MPA-0, PET-MAD, PET-OMat and PET-OMATPES, relaxation in each, 11 runs: from 16 s (12 atoms) to 38 s (33 atoms) on 4 vCPUs, summing to 4.6 min."]}}